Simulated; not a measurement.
{"formula": "Pb2La4I3", "space_group": "P-3m1", "property": "relaxed structure and formation energy", "method": {"name": "r²SCAN+rVV10", "program": "our DFT code", "known_error": "On layered crystals in our tests, it missed measured formation enthalpies by 0.08 eV per atom and volumes by 1.9% on average. Its competing phases and elements may have used any of our builds. Put on one zero, their energies agreed within 0.13 meV per atom in nine of ten, but about one magnetic run in fifty ended in another state."}, "notes": ["A learned potential took the relaxation's first steps, and DFT finished it. No distortion of lower symmetry was looked for, except any that an order of spins or orbitals brings, so the crystal may be unstable against one.", "The values with spin–orbit coupling rest on a further run, with no atom moved. All the others leave it out. In our tests on six compounds, our DFT code and VASP differed by 0.01 eV per atom on average in the coupling's effect on the formation energy.", "The hull is built from a list of measured and predicted phases of these elements, in the same method. Most of those were relaxed by a learned potential and then loosely by DFT, which in a few left the potential's cell as it was.", "Without spin–orbit coupling, which lowers free atoms of Tl, Pb, Bi and Po, the cohesive energy is too high.", "The states at the Fermi level are averaged over about 0.1 eV.", "A label such as La1 counts that element's sites, in the structure's order.", "Our list of phases has no other structure of this formula, so none was compared."], "structure": {"cell": {"a": 4.67, "c": 18.243}, "sites": [["Pb", "2d", "1/3", "2/3", 0.2055], ["La", "2c", 0, 0, 0.3036], ["La", "2d", "1/3", "2/3", 0.8898], ["I", "1a", 0, 0, 0], ["I", "2d", "1/3", "2/3", 0.5899]], "relaxed_in": "r²SCAN+rVV10", "before_relaxation": {"source": "a calculated one from the Alexandria database", "space_group": "P-3m1", "cell": {"a": 4.701, "c": 18.717}, "sites": [["Pb", "2d", "1/3", "2/3", 0.2008], ["La", "2c", 0, 0, 0.2969], ["La", "2d", "1/3", "2/3", 0.893], ["I", "1a", 0, 0, 0], ["I", "2d", "1/3", "2/3", 0.5998]]}}, "values": {"formation_energy_eV_per_atom": -1.259, "energy_above_hull_meV_per_atom": 14, "cohesive_energy_eV_per_atom": 4.31, "band_gap_eV": 0.0, "states_at_fermi_level_per_eV_per_atom": 0.28, "unenhanced_sommerfeld_coefficient_mJ_per_K2_per_mol_of_atoms": 0.67, "density_g_per_cm3": 6.51, "volume_Å3_per_atom": 38.28, "magnetic_order": "none", "formation_energy_with_spin_orbit_eV_per_atom": -1.272, "band_gap_with_spin_orbit_eV": 0.0, "states_at_fermi_level_with_spin_orbit_per_eV_per_atom": 0.3, "dimensions_of_bonding": 2, "is_polar": false, "nearest_neighbours_Å": {"Pb–La": 3.21, "La–I": 3.32}, "neighbours": {"Pb": "6 La (3 at 3.21 and 3 at 3.24 Å) [octahedron, angles 87 to 93°]", "La1": "3 Pb at 3.24 Å and 3 I at 3.32 Å", "La2": "3 Pb at 3.21 Å and 3 I at 3.36 Å", "I1": "6 La at 3.36 Å [ILa₆ octahedron]", "I2": "3 La at 3.32 Å [ILa₃ trigonal pyramid]"}, "lowest_mixture_of_other_formulas": [{"formula": "Pb3La6I5", "space_group": "C2/m", "share_of_atoms": 0.778, "formation_energy_eV_per_atom": -1.311, "structure_is_by_analogy": true}, {"formula": "La5Pb3I", "space_group": "P6_3/mcm", "share_of_atoms": 0.125, "formation_energy_eV_per_atom": -0.967, "structure_is_from": "the Materials Project"}, {"formula": "PbLa3I3", "space_group": "I4_132", "share_of_atoms": 0.097, "formation_energy_eV_per_atom": -1.366, "structure_is_from": "the Materials Project"}], "energy_above_that_mixture_meV_per_atom": 14}, "notes_on_the_results": {"notes": ["Through its 3 I, La1 shares corners with 6 La (La–I–La 89°). Through its 3 I, La2 shares edges with 3 La, and corners with 9 La (La–I–La 88 to 180°). That count leaves out Pb.", "The strongest bonds, judged by their lengths, form layers, and the shortest contact between those is I–I at 4.25 Å.", "The formation energy is relative to fcc Pb, double hcp La and solid I₂.", "No lower state came from starting with parallel or opposed spins."]}, "run_times": {"relaxation_and_ground_state": ["The learned potential PET-MAD, first guess at the structure, which DFT may not use (9 atoms): 11 s on 4 vCPUs (Intel Xeon).", "Our DFT code, r²SCAN+rVV10 single point, 6 runs: from 6 s (9 atoms, 144 k-points, light settings) to 40 s (9 atoms, 36 k-points, spin-polarised) on 4 vCPUs, summing to 1.9 min.", "Our DFT code, r²SCAN+rVV10 single point, 2 runs (9 atoms, 144 k-points, spin-polarised, light settings): 6 to 10 s each on 16 vCPUs.", "Our DFT code, r²SCAN+rVV10 single point, 2 runs (18 atoms, spin-polarised, light settings): 3 s (64 k-points) and 3 s (72 k-points) on one H100 GPU.", "Our DFT code, r²SCAN+rVV10 relaxation, 2 runs (9 atoms): 15 s (324 k-points, 2 steps) and 28 s (144 k-points, 7 steps) on 4 vCPUs (AMD EPYC 9R45).", "Our DFT code, r²SCAN+rVV10 single point with band energies (9 atoms, 225 k-points, bands at 95 k-points): 52 s on 4 vCPUs (Intel Xeon Platinum 8375C).", "Our DFT code, r²SCAN+rVV10 single point with density of states (9 atoms, 72 k-points, 576-point k-mesh for the density of states): 13 s on 4 vCPUs (AMD EPYC 9R45).", "Our DFT code, r²SCAN+rVV10+SOC single point with density of states (9 atoms, 72 k-points, 576-point k-mesh for the density of states): 4 s on one H100 GPU.", "Together these used 20 vCPU-minutes and 10 s of an H100."]}}